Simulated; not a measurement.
{"film": "amorphous In–Ga–Zn oxide (In:Ga:Zn = 2:1:1)", "defect": "one H in an oxygen vacancy", "method": "Plane-wave PAW DFT in VASP 6.6.1, with the potentials In_d, Ga_d_GW, Zn, O and H, at 450 eV, in a periodic amorphous cell of about 72 metal atoms, made self-consistent at the one k-point (¼, ¼, ¼). Each run begins with a rough one in PBEsol, which in a charged cell gives a BRMIX warning, as it starts from neutral atoms. Every run is a single point at a structure that r²SCAN relaxed in our DFT code, in a cell that a learned potential had quenched. A defect's structure is a minimum from a search about one site. It needn't be the lowest there, nor its charge the stable one. The cell has one defect for about 100 O, and a uniform background cancels any charge. Its O are matched to the perfect film's by the least movement, which also names any vacant site, and a distance from the defect is from the nearest of that site and its H. r²SCAN and LAK are meta-GGAs, and HSE06 is a screened hybrid. A hyperfine coupling, as ESR or ENDOR sees it, is between the cell's one unpaired electron and a nucleus, with the atoms at rest, scalar relativity and no spin–orbit coupling. It has an isotropic (Fermi contact) part and a dipolar one, and its principal values include both. The core's polarisation is included for O, and left out for the metals. The nuclear g-factors are 5.586 for ¹H, −0.758 for ¹⁷O, 1.231 for ¹¹⁵In, 1.344 for ⁶⁹Ga and 0.350 for ⁶⁷Zn, from PySCF's table. An atom's spin is that within its own sphere, so the atoms' spins add up to less than one, and H's small sphere holds only about 37% of a neutral H atom's. The spread is the share of the atoms over which the spin lies, by the participation ratio of their spins' sizes. The pattern's standard deviation is that in field of all the ESR lines together, resolved splittings included, from the couplings of all the cell's In, Ga and H, taken as those isotopes, over all directions, at a g of 2 and in a much greater field. It isn't one line's width, and where one nucleus gives most of it, ESR may see separate lines. In, Ga and Zn count as bonded to O within 2.65, 2.35 and 2.5 Å, and to H within 2.45, 2.2 and 2.25, and H to O within 1.3.", "film's_making": "The film is modelled by 8 cubic, periodic and stoichiometric cells of 171 atoms, with no surface and no hydrogen of their own. A learned potential cooled each from a melt, at 10 K/ps from 1,900 to 700 K, at no pressure. r²SCAN relaxed the cells to zero pressure, though a cube keeps a shear stress of about 1 GPa, and aged them: it put a vacancy (neutral, and +2) or a proton at each O, or a hydride beside each metal atom, relaxed, undid that and relaxed again, and kept any form that was over 0.04 eV lower with no O–O or metal–metal bond. A wider search can still find lower ones. A sputtered or ALD film isn't made so, and its structure may differ.", "known_errors": "Such a form is almost never the stable one, and many sites have none. Of about 2,100, 99% lay over the mean of the two neighbouring charges in HSE06, and a neutral H atom by 1.7 to 3.2 eV. In eight small radicals in r²SCAN, each element's largest principal values were on average within 3% of those of PySCF with all electrons. In another, whose spin lies in a p orbital of O, r²SCAN's isotropic part there was 50% too large, and HSE06's 4%. At a Zn with spin in its d shell, the core's term that is left out can exceed the isotropic coupling. In six defects' cells in r²SCAN, four k-points moved the largest isotropic coupling by at most 3%, though in three the gap closed, so a larger cell, which wasn't tried, might not hold the electron so. LAK's and HSE06's values are at r²SCAN's structure, and would differ at their own. No second code has repeated a film.", "lab_check": "Against the largest principal values at ten nuclei, of interstitial Zn in ZnSe, H in CaF₂, muonium in MgO and the radicals ZnH, GaO and InO, HSE06's median miss was 5%, with eight within 30%, which passes our bars of 15% and three quarters. r²SCAN's was 5%, and LAK's 6%. But the only Ga and In among them, in GaO and InO, were 46 and 68% too small in HSE06, 30 and 44% in r²SCAN, and 10 and 12% in LAK. We found no measured coupling of a vacancy, or in a film.", "series": "Hyperfine couplings: single H atoms in oxygen vacancies in amorphous In–Ga–Zn oxide (In:Ga:Zn = 2:1:1)", "cell": {"name": "cell 7, site 160", "atoms_with_no_defect": "In36 Ga18 Zn18 O99", "side_Å": 13.11, "film's_density_g/cm³": 6.1}, "charge": "0", "hydrogen_is": "H on metal", "metals_about_the_vacant_site_in_the_perfect_film": "Ga2Zn", "atoms_within_4_Å_of_the_defect_or_described_below,_by_their_numbers_in_this_cell,_xyz_in_Å": "the vacant site: 1.55 1.70 -2.22; H 170: 0.00 0.00 0.00; Ga 37: -0.73 1.30 0.66; O 123: 1.30 -0.05 -1.96; Ga 45: 1.24 3.21 -1.28; Zn 65: -0.77 -1.67 0.53; In 6: 0.44 1.83 -3.79; Zn 62: 3.06 0.64 -2.78; Ga 41: -0.45 -0.85 -2.16; O 122: -2.04 0.03 1.34; Ga 42: 2.12 -1.20 -0.72; O 101: 1.01 2.31 0.40; O 141: -1.68 -1.75 -1.08; O 130: 2.46 -0.54 0.94; O 79: 1.48 3.48 -4.40; O 153: 4.28 2.09 -2.92; O 150: 2.87 4.03 -1.12; O 127: 0.03 -2.00 2.15; O 145: -1.10 0.64 -2.94; O 147: -1.76 2.37 -0.44; O 143: 1.00 -2.68 -0.88; O 94: -0.50 1.94 2.59; O 121: 0.93 0.34 -5.21; O 117: 0.10 4.62 -1.46; O 139: 3.69 -1.05 -1.66; In 5: 2.94 1.55 1.26; In 22: -1.33 -0.70 3.22; O 74: 3.60 -0.25 -4.38; O 73: 4.45 1.50 -0.16; In 16: 4.86 3.34 -1.31; O 166: -1.32 2.79 -4.52; In 35: 2.16 -1.88 2.56; In 7: -2.68 1.80 -2.36; In 14: 3.32 5.44 0.43; In 12: 0.60 3.73 2.06", "about_this_form": ["A wider search in r²SCAN has since found a lower form at this site and charge."], "electrons": "one more than O²⁻, OH⁻, H⁻ and H₂ need", "spin's_spread": {"r²SCAN": 0.046, "LAK": 0.045, "HSE06": 0.041}, "atom_with_the_most_spin_in_its_sphere": {"r²SCAN": "Ga 45", "LAK": "Ga 45", "HSE06": "Ga 45"}, "nuclei,_which_are_any_H_and_the_atoms_with_the_most_spin_or_contact_density": [{"nucleus": "¹H of atom 170", "neighbours_(and_how_many_O_each_metal_has)": "Ga at 1.63 Å (4 O), Zn at 1.91 Å (4 O); nearest O at 2.35 and 2.44 Å", "spin_in_s,_p_and_d": {"r²SCAN": "0.002 0.000 0.000", "LAK": "0.001 0.000 0.000", "HSE06": "0.002 0.000 0.000"}, "isotropic_coupling_MHz": {"r²SCAN": 7.4, "LAK": 5.4, "HSE06": 6.1}, "principal_values_MHz": {"r²SCAN": [6.0, 6.7, 9.5], "LAK": [4.0, 4.6, 7.6], "HSE06": [4.7, 5.3, 8.4]}}, {"nucleus": "⁶⁹Ga of atom 45", "neighbours": "O at 1.83, 1.83 and 1.91 Å; nearest metal In at 2.97 Å", "from_the_defect_Å": 1.81, "in_the_perfect_film": "O at 1.82, 1.82, 1.83 and 1.96 Å; nearest metal Ga at 3.08 Å", "moved_from_there_Å": 0.16, "spin_in_s,_p_and_d": {"r²SCAN": "0.086 0.099 0.007", "LAK": "0.090 0.101 0.006", "HSE06": "0.088 0.103 0.009"}, "isotropic_coupling_MHz": {"r²SCAN": 1645, "LAK": 1734, "HSE06": 1656}, "principal_values_MHz": {"r²SCAN": [1580, 1581, 1774], "LAK": [1663, 1664, 1875], "HSE06": [1588, 1589, 1790]}}, {"nucleus": "¹⁷O of atom 79", "neighbours_(and_how_many_O_each_metal_has)": "Zn at 1.94 Å (4 O), In at 2.05 Å (4 O), In at 2.12 Å (5 O)", "from_the_defect_Å": 2.82, "in_the_perfect_film": "Zn at 1.91 Å (4 O), In at 2.07 Å (5 O), In at 2.09 Å (5 O)", "moved_from_there_Å": 0.21, "spin_in_s,_p_and_d": {"r²SCAN": "0.008 0.085 0.000", "LAK": "0.008 0.087 0.000", "HSE06": "0.008 0.086 0.000"}, "isotropic_coupling_MHz": {"r²SCAN": -67, "LAK": -70, "HSE06": -69}, "principal_values_MHz": {"r²SCAN": [-50, -50, -99], "LAK": [-54, -54, -101], "HSE06": [-52, -52, -102]}}, {"nucleus": "¹¹⁵In of atom 6", "neighbours": "O at 2.05, 2.12, 2.12 and 2.14 Å; nearest metal Ga at 2.97 Å", "from_the_defect_Å": 1.92, "in_the_perfect_film": "O at 2.06, 2.07, 2.09, 2.14 and 2.19 Å; nearest metal Ga at 3.09 Å", "moved_from_there_Å": 0.18, "spin_in_s,_p_and_d": {"r²SCAN": "0.024 0.034 0.016", "LAK": "0.024 0.037 0.015", "HSE06": "0.030 0.037 0.016"}, "isotropic_coupling_MHz": {"r²SCAN": 717, "LAK": 674, "HSE06": 816}, "principal_values_MHz": {"r²SCAN": [671, 680, 800], "LAK": [626, 632, 765], "HSE06": [765, 772, 910]}}, {"nucleus": "¹⁷O of atom 117", "neighbours_(and_how_many_O_each_metal_has)": "Ga at 1.83 Å (3 O), Zn at 1.99 Å (4 O), In at 2.18 Å (6 O)", "from_the_defect_Å": 3.35, "in_the_perfect_film": "Ga at 1.83 Å (4 O), Zn at 1.97 Å (4 O), In at 2.17 Å (6 O)", "moved_from_there_Å": 0.14, "spin_in_s,_p_and_d": {"r²SCAN": "0.005 0.062 0.000", "LAK": "0.005 0.065 0.000", "HSE06": "0.005 0.060 0.000"}, "isotropic_coupling_MHz": {"r²SCAN": -40.5, "LAK": -43.5, "HSE06": -38.9}, "principal_values_MHz": {"r²SCAN": [-27.8, -28.2, -65.4], "LAK": [-31.0, -31.5, -67.9], "HSE06": [-26.4, -26.8, -63.6]}}, {"nucleus": "¹¹⁵In of atom 14", "neighbours": "O at 2.03, 2.07, 2.12, 2.15 and 2.16 Å; nearest metal In at 3.14 Å", "from_the_defect_Å": 4.92, "in_the_perfect_film": "O at 2.02, 2.08, 2.12, 2.13 and 2.15 Å; nearest metal In at 3.12 Å", "moved_from_there_Å": 0.06, "spin_in_s,_p_and_d": {"r²SCAN": "0.003 0.001 0.001", "LAK": "0.003 0.001 0.001", "HSE06": "0.003 0.001 0.001"}, "isotropic_coupling_MHz": {"r²SCAN": 101, "LAK": 84, "HSE06": 83}, "principal_values_MHz": {"r²SCAN": [99, 99, 105], "LAK": [82, 82, 88], "HSE06": [81, 81, 87]}}, {"nucleus": "¹¹⁵In of atom 12", "neighbours": "O at 2.03, 2.13, 2.14, 2.17 and 2.23 Å; nearest metal Ga at 3.10 Å", "from_the_defect_Å": 4.31, "in_the_perfect_film": "O at 2.05, 2.11, 2.15, 2.15 and 2.20 Å; nearest metal In at 3.24 Å", "moved_from_there_Å": 0.2, "spin_in_s,_p_and_d": {"r²SCAN": "0.002 0.001 0.000", "LAK": "0.002 0.001 0.000", "HSE06": "0.002 0.001 0.000"}, "isotropic_coupling_MHz": {"r²SCAN": 68.9, "LAK": 54.8, "HSE06": 53.8}, "principal_values_MHz": {"r²SCAN": [67.5, 67.8, 71.4], "LAK": [53.3, 53.6, 57.6], "HSE06": [52.3, 52.7, 56.4]}}], "ESR_pattern's_standard_deviation_mT": {"whole": {"r²SCAN": 99.9, "LAK": 98.9, "HSE06": 107.6}, "without_the_nucleus_that_adds_most": {"r²SCAN": 67.3, "LAK": 70.3, "HSE06": 67.2}}, "run_times": ["r²SCAN single point with spin, and hyperfine couplings, in VASP (171 atoms): 2,579 s on 16 vCPUs (AMD EPYC).", "LAK single point with spin, and hyperfine couplings, in VASP (171 atoms): 2,377 s on 16 vCPUs (AMD EPYC).", "HSE06 single point with spin, and hyperfine couplings, in VASP (171 atoms): 3,675 s on 32 vCPUs (AMD EPYC)."]}